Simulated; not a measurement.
{"formula": "TaVPt6", "space_group": "P4/mmm", "property": "optical response and colour of a metal", "method": {"name": "r²SCAN", "program": "dft", "known_error": "In our tests on 21 metals, its reflectance near 633 nm missed the measured one by 4 percentage points in the median, but by 19 to 28 in copper, TiN and AuAl₂, and in an earlier test by 38 in VN."}, "notes": ["The spectrum is that of independent particles, without local fields or spin–orbit coupling. The free electrons' damping isn't calculated, but taken as 0.1 eV. The transitions between bands are smeared by 0.1 eV, and their lifetimes, which would smooth peaks and dips, are left out.", "A reflectance is a flat surface's at normal incidence, and the colour is that of its mirror reflection in daylight. They and ε are means over polarisations. The film is free-standing and has that mean ε, and the sunlight is AM1.5G. The sphere is far smaller than the wavelength, and a value for a range is a mean over photon energy. The dip is the lowest clear local minimum from 390 to 750 nm, and its place is only rough.", "These are the figures of the magnetic order that is given, and can change much with that order. The plasma energy and colour can be far off if the moments are false.", "The lowest plasmon is taken as the first energy at which ε₁ rises through zero with an ε₂ under 2, or under 5 if that zero is sharp.", "The remaining notes are on the crystal's structure and ground state.", "r²SCAN can give a metal moments that are too large, or that the real one lacks, and can choose the wrong order."], "structure": {"cell": {"a": 3.948, "c": 7.866}, "sites": [["Ta", "1a", 0, 0, 0], ["V", "1b", 0, 0, 0.5], ["Pt", "1c", 0.5, 0.5, 0], ["Pt", "1d", 0.5, 0.5, 0.5], ["Pt", "4i", 0, 0.5, 0.2477]], "relaxed_in": "r²SCAN", "starting_structure": "a calculated one from the Alexandria database"}, "values": {"unscreened_plasma_energy_of_free_electrons_eV": 2.65, "least_unscreened_plasma_energy_over_polarisations_eV": 2.48, "polarisation_of_plasmon_and_onset": "none, as they are those of the mean ε", "lowest_plasmon_eV": null, "interband_onset_eV": null, "reflectance_percent": {"450 nm": 60, "550 nm": 57, "633 nm": 58, "650 nm": 57}, "permittivity_at_633_nm": {"ε1": 17, "ε2": 34}, "dip_in_reflectance": {"wavelength_nm": 740, "reflectance_percent": 54}, "interband_ε2": {"0.5 eV": 31, "0.75 eV": 33, "1 eV": 37, "1.25 eV": 40, "1.5 eV": 33, "2 eV": 35, "3 eV": 32, "5 eV": 8.4}, "colour_CIELAB": {"L*": 81, "a*": 1, "b*": -2, "C*": 2}, "sunlight_absorbed_by_an_opaque_piece_percent": 41, "daylight_through_a_10_nm_film_percent": 12, "width_of_hyperbolic_range_eV": 0.0, "absorption_of_a_small_sphere_in_water_um2_per_um3": {"400 to 700 nm": 7.1, "700 to 1350 nm": 3.0}, "mean_interband_ε2_from_800_to_2500_nm": 36}, "ground_state": {"method": "r²SCAN", "program": "dft", "energy_above_hull_meV_per_atom": 27, "magnetic_order": "ferromagnetic"}, "notes_on_the_results": {"notes": ["The free electrons' plasma energy is 2.65 eV (2.7 across c and 2.5 along c). The mean ε₁ first rises through zero at 0.39 eV, but with an ε₂ of 43 that is too damped to count as a plasmon. The mean ε has no plasmon up to 24 eV.", "Up to 8 eV, the mean ε₂ of the transitions between bands has local peaks of 40 at 1.2 eV and 35 at 2.1 eV. It is already over 1 at 0.3 eV, the lowest energy that is looked at, so no onset is given.", "The absorption of a small sphere of it in water has no strong, clear peak between 0.5 and 5 eV, but rises to 59 μm² per μm³ by 5 eV. The sphere's plasmon needs ε₁ near −3.5 and a small ε₂.", "From 2.79 eV to 2.94 eV, ε₁ is negative for one polarisation and positive for another. But to count as hyperbolic it has to be larger in size than ε₂ in both, and no such range is 0.05 eV wide. Within that stretch it comes nearest at 2.89 eV, where ε is 1.9 + 33i across c and −1.7 + 32i along c."]}, "run_times": {"this_property": ["r²SCAN single point with independent-particle optics (8 atoms, 784 k-points, 196-point k-mesh for the optics, 148 bands, k·p interpolation between the k-points, spin-polarised): 4.2 min on 4 vCPUs (Intel Xeon)."]}}